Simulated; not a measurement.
{"formula": "Na6CoBr8", "space_group": "R-3m", "property": "relaxed structure and formation energy", "method": {"name": "r²SCAN+U+rVV10 (U = 2.3 eV on Co)", "program": "dft", "known_error": "On oxides and halides with a U in our tests, it missed measured formation enthalpies by 0.03 eV per atom and volumes by 2% on average. Its competing phases and elements may have used any of our builds. Put on one zero, their energies agreed within 0.13 meV per atom in nine of ten, but about one magnetic run in fifty ended in another state."}, "notes": ["A learned potential took the relaxation's first steps, and DFT finished it. No distortion of lower symmetry was looked for, except any that an order of spins or orbitals brings, so the crystal may be unstable against one.", "The hull is built from a list of measured and predicted phases of these elements, in the same method. Most of those were relaxed by a learned potential and then loosely by DFT, which in a few left the potential's cell as it was.", "The energies of the metals with a U, and of O₂, F₂ and Cl₂, each have a shift that is fitted to measured formation enthalpies.", "A label such as Na1 counts that element's sites, in the structure's order.", "The formation energy is relative to bcc Na, Co's fitted energy and solid Br₂.", "Our list of phases has no other structure of this formula, so none was compared.", "Its gap is called direct or indirect in the zone of the magnetic cell, which is twice as large as the crystal's primitive cell and folds its bands.", "In our tests on five chlorides and bromides, the gap in r²SCAN with a U was up to 1.5 eV too narrow.", "r²SCAN+U+rVV10 can choose the wrong magnetic order, or give one to a crystal that really has none.", "With a U, an order of the d orbitals can distort a crystal far more than it really does."], "caution": "Some of these results are doubtful; see the notes after them.", "structure": {"cell": {"a": 8.27, "c": 20.154}, "sites": [["Na", "9d", 0.5, 0, 0.5], ["Na", "9e", 0.5, 0, 0], ["Co", "3a", 0, 0, 0], ["Br", "6c", 0, 0, 0.2499], ["Br", "18h", 0.1515, 0.8485, 0.0755]], "relaxed_in": "r²SCAN+U+rVV10 (U = 2.3 eV on Co)", "before_relaxation": {"source": "a calculated one, made by putting other elements into a structure from the Materials Project or the Crystallography Open Database and relaxing it with the learned potential PET-OMat", "space_group": "Fm-3m", "cell": {"a": 11.965}, "sites": [["Na", "24d", 0, 0.25, 0.25], ["Co", "4a", 0, 0, 0], ["Br", "8c", 0.25, 0.25, 0.25], ["Br", "24e", 0.221, 0, 0]]}}, "values": {"formation_energy_eV_per_atom": -1.562, "energy_above_hull_meV_per_atom": 14, "band_gap_eV": 3.05, "gap_is_direct": true, "least_direct_gap_eV": 3.05, "density_g_per_cm3": 3.49, "volume_Å3_per_atom": 26.53, "magnetic_order": "antiferromagnetic", "kind_of_order_is_decided_in_this_method": true, "net_moment_μB_per_formula_unit": 0.0, "dimensions_of_bonding": 3, "is_polar": false, "nearest_neighbours_Å": {"Co–Br": 2.65, "Na–Br": 2.92}, "neighbours": {"Na1": "6 Br (2 at 2.92 and 4 at 2.93 Å) [NaBr₆ octahedron, angles 80 to 100°]", "Na2": "6 Br (2 at 2.92 and 4 at 2.93 Å) [NaBr₆ octahedron, angles 79 to 101°]", "Co": "6 Br at 2.65 Å [CoBr₆ octahedron]", "Br1": "6 Na at 2.92 Å", "Br2": "1 Co at 2.65 Å and 4 Na at 2.93 Å"}, "lowest_mixture_of_other_formulas": [{"formula": "NaBr", "space_group": "Fm-3m", "share_of_atoms": 0.8, "formation_energy_eV_per_atom": -1.8, "structure_is_from": "the Materials Project"}, {"formula": "CoBr2", "space_group": "P-3m1", "share_of_atoms": 0.2, "formation_energy_eV_per_atom": -0.679, "structure_is_from": "the Materials Project"}], "energy_above_that_mixture_meV_per_atom": 14}, "notes_on_the_results": {"notes": ["The crystal's structure is within 0.1 Å of space group Fm-3m.", "The crystal's relaxation began in space group Fm-3m with 15 atoms in the primitive cell, and didn't keep that symmetry.", "Through its 6 Br, each Na shares edges with 8 Na and 2 Co, and corners with 6 Na (Na–Br–Na 169 to 180°). Through its 6 Br, Co shares edges with 12 Na.", "The spins lie 8.2 Å or more apart and hardly couple, so they would be paramagnetic at all but the lowest temperatures.", "Occupations of the d shells' natural orbitals, out of 1 for each spin, with U = 2.3 eV on Co: Co, majority 1.00 × 5 and minority 1.00 × 2, 0.14 × 2, 0.03.", "The electrons with a U may settle in several states, and this is the lowest that a search found in this cell. The orbitals with a U have less symmetry than the starting structure, and the atoms were free to follow."]}, "run_times": {"relaxation_and_ground_state": ["The learned potential PET-OMat, first guess at the structure, which DFT may not use (15 atoms): 10 s on 4 vCPUs (AMD EPYC).", "r²SCAN+U+rVV10 single point, 3 runs (15 atoms, 3×3×3 k-mesh, spin-polarised): 34 to 74 s each on 4 vCPUs (Intel Xeon), summing to 2.7 min.", "r²SCAN+U+rVV10 search for the lowest filling of the orbitals, 3 runs (spin-polarised, light settings): from 44 s (30 atoms, 4 k-points) to 2.1 min (15 atoms, 2×2×2 k-mesh) on 4 vCPUs (Intel Xeon), summing to 3.8 min.", "r²SCAN+U+rVV10 single point, 7 runs (15 atoms): from 9 s (3×3×3 k-mesh, light settings) to 17 s (32 k-points, spin-polarised, light settings) on 4 vCPUs (Intel Xeon), summing to 97 s.", "r²SCAN+U+rVV10 single point, 5 runs (30 atoms, spin-polarised, light settings): from 7 s (16 k-points) to 11 s (8 k-points) on 16 vCPUs, summing to 51 s.", "r²SCAN+U+rVV10 relaxation, 6 runs (spin-polarised): from 9 s (15 atoms, 3×3×3 k-mesh, 5 steps) to 52 s (30 atoms, 64 k-points, 2 steps) on 16 vCPUs, summing to 1.8 min.", "r²SCAN+U+rVV10 single point with band energies, 2 runs (30 atoms, 64 k-points, spin-polarised): 37 s (bands at 58 k-points) and 37 s (bands at 35 k-points) on 16 vCPUs (AMD EPYC).", "Together these used 96 vCPU-minutes."]}}